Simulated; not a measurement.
{"formula": "KSiSe3", "space_group": "P-1", "property": "refractive index and optical absorption", "method": {"name": "r²SCAN+rVV10 by independent particles, moved to HSE06's gap, without excitons, local fields, phonons or spin–orbit coupling", "program": "dft", "known_error": "In our tests on 54 crystals with direct gaps over 1.2 eV, it missed the refractive index measured below the gap by 3% on average, while Abbe numbers were about a quarter too high, and absorption near the edge was often only half the measured."}, "notes": ["Local fields, which are strong in a molecule or a molecular ion, would lower the index most along its bonds, and can halve the birefringence.", "The onsets share the error of HSE06's gap. In our tests on 150 semiconductors to which it gave 1 to 4 eV, HSE06 missed the measured gap by 0.3 eV on average, and was up to about 1 eV too narrow in ionic ones.", "Coordinates of k are in the reciprocal axes of the conventional cell.", "The remaining notes are on the crystal's structure and ground state.", "The gap in r²SCAN+rVV10 is typically 20 to 30% too narrow, by our tests."], "structure": {"cell": {"a": 6.721, "b": 7.188, "c": 7.106, "alpha": 104.71, "beta": 101.94, "gamma": 114.8}, "sites": [["K", "2i", 0.2232, 0.3396, 0.1893], ["Si", "2i", 0.1461, 0.8871, 0.4382], ["Se", "2i", 0.1995, 0.6647, 0.6042], ["Se", "2i", 0.2515, 0.224, 0.6883], ["Se", "2i", 0.2915, 0.8952, 0.1882]], "relaxed_in": "r²SCAN+rVV10", "starting_structure": "a calculated one from the Alexandria database"}, "values": {"refractive_index_at_long_wavelengths": 2.44, "electronic_permittivity": 5.94, "refractive_index_at_589_nm": 2.75, "refractive_index_at_589_nm_by_polarisation": {"at 8° from c": 2.31, "at 26° from b": 2.44, "at 46° from a": 3.38}, "birefringence_at_long_wavelengths": 0.597, "birefringence_at_589_nm": 1.065, "abbe_number": null, "onset_of_direct_absorption_at_1_per_μm_eV": 2.5, "onset_above_band_gap_eV": 0.16, "onset_of_direct_absorption_at_10_per_μm_eV": 2.58, "direct_absorption_at_589_nm_per_μm": 0, "efficiency_of_an_ideal_solar_cell_0.5_μm_thick_by_direct_absorption_percent": 11.5}, "ground_state": {"method": "r²SCAN+rVV10", "program": "dft", "energy_above_hull_meV_per_atom": 31, "magnetic_order": "none"}, "notes_on_the_results": {"notes": ["Every transition is moved up by 0.53 eV, which makes the least direct gap 2.50 eV, as in HSE06. The band gap in HSE06 is 2.34 eV, and without phonons nothing is absorbed between the two.", "The transition across r²SCAN+rVV10's least direct gap, at the zone-boundary point k = (0, 0, 0.5), is allowed: its Kane energy 2|p|²/m is 2.35 eV, as a mean over polarisations.", "Some polarisation reaches 1 per μm at 2.50 eV, and at 2.76 eV all of them do, a spread of 0.26 eV. The first polarisation lies at 41° from a and the last at 25° from c, 84° apart.", "Up to 10 eV, the mean ε₂, smoothed by 0.1 eV, has peaks of 6.7 at 3.1 eV and 8.5 at 7.2 eV.", "The mean index rises by 0.6329 from 656 to 486 nm, for an Abbe number of 2.8, which doesn't count, since the crystal absorbs at or near those wavelengths.", "Sunlight (AM1.5G) offers 8.4 mA/cm² above the band gap of 2.34 eV, of which a film 500 nm thick on a mirror, with no reflection at its front, absorbs 6.2 by direct transitions. With only the radiative loss of a perfect absorber with that gap, a film's efficiency would be 11.5%."]}, "run_times": {"this_property": ["HSE06 single point with band energies (10 atoms, 36 k-points, bands at 11 k-points): 21 s on 16 vCPUs (Intel Xeon).", "r²SCAN+rVV10 single point with independent-particle optics (10 atoms, 64 k-points, 112 bands, k·p interpolation between the k-points): 2.1 min on 4 vCPUs (Intel Xeon).", "r²SCAN+rVV10 single point with independent-particle optics (10 atoms, 64 k-points, 1 k-point for the optics, 19 empty bands): 57 s on 4 vCPUs (Intel Xeon).", "Together these used 18 vCPU-minutes."]}}